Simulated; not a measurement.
{"molecule": "AlMe2(NEtMe)", "what": "The cross section and rate for the ionisation of (ethylmethylamido)dimethylaluminium by electrons, with its polarisability, in the gas", "formula": "C5H14AlN", "ligands": {"Me": "methyl", "NEtMe": "ethylmethylamido"}, "about": "Each species is calculated as one molecule in vacuum, in its lowest form found. Molecules are chosen to fill series, and some have never been made.", "series": ["The ions of MMe2(NEtMe), in the gas", "The ions of Al(NEtMe)X2, in the gas", "The ions of AlMe2X, in the gas", "The ions of AlMe₃₋ₙ(NEtMe)ₙ, in the gas"], "method": {"structure": "The lowest form found of the neutral, a singlet, from starts that the learned potential OrbMol-v2 proposed. It was relaxed in ωB97X-D3(BJ), in PySCF.", "cross_section": "The binary-encounter-Bethe (BEB) model of Kim and Rudd (Phys. Rev. A 50, 3954), a formula with no fitted constant, on the binding and kinetic energies of Hartree–Fock orbitals from PySCF 2.15.1. Those are in def2-TZVP. The level with the largest share (99%) of the orbital that ωB97X-D3(BJ)'s ion lacks is moved to ωB97M-V's vertical ionisation energy, as is any that lies above that, and the others keep Hartree–Fock's energies, which are often too deep. The rates depend strongly on those levels, so they're rougher than the peak. It's the total over all the ions that a collision gives, but leaves out excitation followed by autoionisation. Orbitals of like energies are listed together. Atoms beyond Ne have that basis uncontracted, and SBKJC core potentials, after Huo and Kim (Chem. Phys. Lett. 319, 576). Ionisation from those cores is left out.", "on_G₀W₀'s_levels": "The same sum, on ωB97X-D3(BJ)'s orbitals in that basis, with their binding energies from PySCF's G₀W₀ (density-fitted, by analytic continuation), and with no level moved. Each estimates a band of the photoelectron spectrum, without spin–orbit coupling, though beyond about 20 eV a real band often breaks up into satellites. Levels that DFT puts deeper than 40 eV only keep DFT's energies, and are marked so. A level's make-up is Löwdin's, in the free atoms' orbitals.", "dipole_and_polarisability": "ωB97M-V without its VV10 term, in PySCF, with all electrons in x2c-TZVPPall and diffuse functions. The polarisability is the electronic part alone, from the dipole in small static fields."}, "checks_against_measurements": ["On 13 measured peak cross sections of main-group molecules (etchants, CO2 and halides of Si, Ga, Ge and Sn), BEB on Hartree–Fock's levels is off by a mean of 1.54 Å² (20.6%), and it misses the limits that were set beforehand (20% in values, 50% in their differences, and 85% of those with the right sign). Its mean signed error is -9.8%, and its largest is 3.71 Å². Its differences between related molecules are 38% off, and 10 of the 11 that are clearly not zero have the right sign. On those 13, BEB on G₀W₀'s levels is off by 22.7%, and misses the limits too. On 7 more (alcohols, oxides of nitrogen and C2H2), which are too few to judge, the two are off by 12.5% and 20.6%, or 16.1% and 19.5% with a rough value for SiMe4.", "The rates, and the cross sections away from the peak, aren't checked.", "On 240 measured photoelectron bands up to 20 eV, of 50 small closed-shell molecules with no metal (matched in order), G₀W₀ is off by a mean of 0.24 eV (1.6%) and at most 1.0 eV, which passes the limit of 3% that was set beforehand. On 58 measured first bands of closed shells, many with heavy atoms, G₀W₀ is off by a mean of 0.15 eV (1.3%) and at most 0.5 eV, which passes the limit of 3% that was set beforehand. Radicals' aren't checked.", "On 16 measured polarisabilities (of hydrides, halides, three metallocenes and OsO4), ωB97M-V is off by a mean of 0.31 Å³ (3.6%), which passes the limit of 6% that was set beforehand, as do its trends. It had no case like this one, so this counts as unchecked."], "vertical_ionisation_energy_eV": {"ωB97M-V": 8.07, "PBE0-D3(BJ)": 7.9, "r²SCAN-D4": 7.85, "B2GP-PLYP-D3(BJ)": 8.07, "CCSD(T)": 8.19}, "Hartree–Fock_orbitals_[binding_eV,kinetic_eV,electrons]": [[9.2, 39.7, 2, "moved to the ionisation energy"], [10.7, 27.6, 2], [11.7, 34.0, 2], [12.9, 29.7, 2], [13.4, 29.3, 2], [13.8, 30.6, 2], [14.3, 25.4, 6], [14.6, 25.7, 4], [15.1, 30.2, 2], [15.8, 29.5, 2], [16.8, 28.2, 2], [17.6, 26.4, 2], [21.5, 36.6, 2], [24.2, 36.8, 2], [24.7, 31.9, 4], [27.0, 37.0, 2], [31.9, 45.5, 2], [305.1, 435.9, 10], [422.2, 601.9, 2]], "BEB_cross_section_Å²": {"10 eV": 0.378, "12 eV": 0.936, "15 eV": 2.53, "20 eV": 6.98, "30 eV": 13.3, "50 eV": 18.4, "70 eV": 19.4, "100 eV": 18.8, "200 eV": 14.7, "500 eV": 8.53, "1000 eV": 5.14}, "its_peak": {"eV": 72, "Å²": 19.4}, "BEB_rate_coefficient_for_Maxwellian_electrons_m³_per_s": {"kT = 2 eV": {"value": 5.8e-16, "with_the_methods'_highest_and_lowest_ionisation_energies": [5.5e-16, 6.4e-16]}, "kT = 3 eV": {"value": 4.1e-15, "with_the_methods'_highest_and_lowest_ionisation_energies": [4e-15, 4.3e-15]}, "kT = 5 eV": {"value": 2.6e-14, "with_the_methods'_highest_and_lowest_ionisation_energies": [2.5e-14, 2.6e-14]}, "kT = 10 eV": {"value": 1.3e-13, "with_the_methods'_highest_and_lowest_ionisation_energies": [1.3e-13, 1.4e-13]}}, "on_G₀W₀'s_levels": {"G₀W₀_levels_[binding_eV,kinetic_eV,electrons,make-up]": [[8.4, 40.3, 2, "68% N 2p"], [10.1, 28.4, 2, "77% C 2p"], [10.9, 36.0, 2, "43% C 2p, 29% N 2p"], [12.2, 30.6, 2, "52% C 2p, 39% H 1s"], [12.7, 29.2, 2, "54% C 2p, 26% H 1s"], [13.0, 30.7, 2, "63% C 2p, 27% H 1s"], [13.5, 26.7, 4, "59% C 2p, 38% H 1s"], [13.8, 25.7, 6, "59% C 2p, 36% H 1s"], [14.1, 30.2, 2, "52% C 2p, 24% H 1s"], [14.7, 30.1, 2, "56% C 2p, 22% H 1s"], [15.6, 29.1, 2, "55% C 2p, 21% H 1s"], [16.3, 26.5, 2, "50% C 2p, 21% N 2p"], [19.3, 37.5, 2, "31% H 1s, 25% C 2p"], [21.5, 37.7, 2, "40% C 2s, 33% H 1s"], [21.8, 32.7, 4, "50% C 2s, 38% H 1s"], [23.7, 38.1, 2, "53% C 2s, 27% H 1s"], [27.2, 46.0, 2, "41% N 2s, 28% C 2s"], [279.2, 435.5, 10, "99% C 1s", "DFT's"], [391.2, 601.4, 2, "100% N 1s", "DFT's"]], "BEB_cross_section_Å²": {"10 eV": 0.28, "12 eV": 0.998, "15 eV": 3.2, "20 eV": 8.21, "30 eV": 15.2, "50 eV": 20.5, "70 eV": 21.4, "100 eV": 20.5, "200 eV": 16.0, "500 eV": 9.2, "1000 eV": 5.53}, "its_peak": {"eV": 70, "Å²": 21.4}, "BEB_rate_coefficient_for_Maxwellian_electrons_m³_per_s": {"kT = 2 eV": 6.1e-16, "kT = 3 eV": 4.7e-15, "kT = 5 eV": 3e-14, "kT = 10 eV": 1.5e-13}, "agreement": "Its first level, at 8.40 eV, is 4% above ωB97M-V's vertical ionisation energy. Its peak is 10% above that on Hartree–Fock's levels, and its rate at kT = 3 eV is 14% above theirs."}, "in_ωB97M-V": {"dipole_moment_D": 0.26, "mean_polarisability_Å³": 14.8}, "atoms_in_ωB97X-D3(BJ)_Å": "Al 0.000 0.000 0.000; C -0.235 1.832 -0.640; H -1.295 2.056 -0.853; H 0.119 2.578 0.090; H 0.316 2.006 -1.581; C 0.803 -0.474 1.719; H 1.017 0.413 2.337; H 0.147 -1.139 2.307; H 1.756 -1.015 1.582; C -1.748 -3.409 -0.331; C -0.422 -2.731 -0.683; N -0.545 -1.328 -1.054; C -1.154 -1.116 -2.354; H -2.232 -2.894 0.514; H -1.587 -4.462 -0.048; H -2.450 -3.397 -1.180; H 0.255 -2.807 0.184; H 0.068 -3.292 -1.505; H -2.204 -1.462 -2.399; H -0.600 -1.647 -3.153; H -1.155 -0.044 -2.606", "run_times": ["ωB97X-D3(BJ) relaxations of a neutral species, with its vibrations, and its single points in four functionals and with spin–orbit coupling, and its ions at that structure, its Hartree–Fock orbitals and its dipole in small fields, in PySCF (21 atoms): 784 s on 8 vCPUs (AMD EPYC).", "ωB97X-D3(BJ) single points of a neutral and its cation, with the neutral's Hartree–Fock orbitals and G0W0 levels, in PySCF (21 atoms): 128 s on 8 vCPUs (AMD EPYC)."]}